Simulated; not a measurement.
{"formula": "Cs2KTlO3", "space_group": "C2/m", "property": "relaxed structure and formation energy", "method": {"name": "r²SCAN+rVV10", "program": "dft", "known_error": "On compounds with a large volume per atom in our tests, it missed measured formation enthalpies by 0.06 eV per atom and volumes by 1.7% on average. Its competing phases and elements may have used any of our builds. Put on one zero, their energies agreed within 0.13 meV per atom in nine of ten, but about one magnetic run in fifty ended in another state."}, "notes": ["A learned potential took the relaxation's first steps, and DFT finished it. No distortion of lower symmetry was looked for, except any that an order of spins or orbitals brings, so the crystal may be unstable against one.", "The values with spin–orbit coupling rest on a further run, with no atom moved. All the others leave it out.", "The hull is built from a list of measured and predicted phases of these elements, in the same method. Most of those were relaxed by a learned potential and then loosely by DFT, which in a few left the potential's cell as it was.", "Without spin–orbit coupling, which lowers free atoms of Tl, Pb, Bi and Po, the cohesive energy is too high.", "A label such as Cs1 counts that element's sites, in the structure's order.", "The formation energy is relative to bcc Cs, bcc K, hcp Tl and O₂ molecules.", "Our list of phases has no other structure of this formula, so none was compared.", "The gap in r²SCAN+rVV10 is typically 20 to 30% too narrow, by our tests."], "structure": {"cell": {"a": 7.121, "b": 11.52, "c": 8.081, "beta": 101.56}, "sites": [["Cs", "4g", 0, 0.2132, 0], ["Cs", "4i", 0.1494, 0, 0.3551], ["K", "4h", 0, 0.2797, 0.5], ["Tl", "4i", 0.3636, 0, 0.8144], ["O", "4i", 0.3223, 0, 0.0802], ["O", "8j", 0.2439, 0.1525, 0.6892]], "relaxed_in": "r²SCAN+rVV10", "before_relaxation": {"source": "a calculated one, made by putting other elements into a structure from the Materials Project or the Crystallography Open Database and relaxing it with the learned potential PET-OMat", "space_group": "C2/m", "cell": {"a": 7.425, "b": 12.069, "c": 8.071, "beta": 100.91}, "sites": [["Cs", "4g", 0, 0.2219, 0], ["Cs", "4i", 0.1518, 0, 0.3561], ["K", "4h", 0, 0.2743, 0.5], ["Tl", "4i", 0.3566, 0, 0.8164], ["O", "4i", 0.334, 0, 0.0898], ["O", "8j", 0.2456, 0.1492, 0.689]]}}, "values": {"formation_energy_eV_per_atom": -1.266, "energy_above_hull_meV_per_atom": 23, "cohesive_energy_eV_per_atom": 3.18, "band_gap_eV": 2.05, "gap_is_direct": false, "least_direct_gap_eV": 2.13, "density_g_per_cm3": 5.7, "volume_Å3_per_atom": 23.19, "magnetic_order": "none", "formation_energy_with_spin_orbit_eV_per_atom": -1.261, "band_gap_with_spin_orbit_eV": 2.05, "least_direct_gap_with_spin_orbit_eV": 2.12, "dimensions_of_bonding": 3, "is_polar": false, "nearest_neighbours_Å": {"Tl–O": 2.12, "K–O": 2.54, "Cs–O": 2.75}, "neighbours": {"Cs1": "8 O at 3.19 to 3.64 Å and 4 Cs (2 at 3.66 and 2 at 3.76 Å)", "Cs2": "5 O (1 at 2.75, 2 at 3.18 and 2 at 3.26 Å) [distorted CsO₅ square pyramid]", "K": "4 O (2 at 2.54 and 2 at 2.72 Å) [KO₄, with angles of 93, 106, 109 and 147°]", "Tl": "4 O (2 at 2.12 and 2 at 2.23 Å) [TlO₄, with angles of 87, 110, 112 and 117°]", "O1": "2 Tl at 2.23 Å (93° apart) and 5 Cs (1 at 2.75, 2 at 3.34 and 2 at 3.64 Å)", "O2": "1 Tl at 2.12 Å, 2 K at 2.54 and 2.72 Å and 4 Cs at 3.18 to 3.40 Å"}, "shortest_distances_of_other_pairs_Å": {"Tl–Tl": 3.23, "Cs–Cs": 3.47, "Cs–K": 3.59, "K–K": 3.63, "Cs–Tl": 3.64, "K–Tl": 3.85}, "lowest_mixture_of_other_formulas": [{"formula": "Cs3TlO3", "space_group": "P2_1/c", "share_of_atoms": 0.6, "formation_energy_eV_per_atom": -1.287, "structure_is_from": "the Materials Project"}, {"formula": "CsK4TlO4", "space_group": "Pbca", "share_of_atoms": 0.286, "formation_energy_eV_per_atom": -1.308, "structure_is_from": "the Materials Project"}, {"formula": "KTlO2", "space_group": "R-3m", "share_of_atoms": 0.114, "formation_energy_eV_per_atom": -1.246, "structure_is_from": "the Materials Project"}], "energy_above_that_mixture_meV_per_atom": 23}, "notes_on_the_results": {"notes": ["Through its 4 O, Tl shares an edge with 1 Tl. That count leaves out Cs and K.", "No moments survive from a start with parallel spins.", "The band gap is indirect, from the zone-boundary point k = (0.5, 0.5, 0) to Γ. The least direct gap lies at Γ. Here k is in the reciprocal axes of the conventional cell."]}, "run_times": {"relaxation_and_ground_state": ["The learned potential PET-MAD, first guess at the structure, which DFT may not use (14 atoms): 13 s on 4 vCPUs (Intel Xeon).", "r²SCAN+rVV10 single point, 3 runs (14 atoms): from 11 s (128 k-points) to 15 s (3×3×3 k-mesh) on 4 vCPUs, summing to 39 s.", "r²SCAN+rVV10 relaxation (14 atoms, 30 k-points, 6 steps): 6 s on 16 vCPUs (AMD EPYC).", "r²SCAN+rVV10 single point with band energies, 2 runs (14 atoms, 30 k-points): 11 s (bands at 13 k-points) and 16 s (bands at 76 k-points) on 4 vCPUs.", "r²SCAN+rVV10+SOC single point with band energies (14 atoms, 3×3×3 k-mesh, bands at 11 k-points): 3 s on one H100 GPU.", "Together these used 6.9 vCPU-minutes and 3 s of an H100."]}}